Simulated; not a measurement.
{"defect": "F in place of O", "place": "1.9 Å from the electrode's outer plane at interface 1", "stack": "amorphous Al₂O₃ between W(110) electrodes", "series": ["F in place of O, in a stack of amorphous Al₂O₃ between W(110) electrodes, by its depth", "Impurities in place of O at interface 1, in a stack of amorphous Al₂O₃ between W(110) electrodes, by the element", "F in place of O at the interface, for amorphous Al₂O₃ between electrodes, by the electrode"], "model": "The clean cell has 245 atoms and an area of 114 Å², with sides of 10.4 and 11.0 Å. It repeats the electrode and the oxide with no vacuum, so it's a shorted capacitor with two interfaces, whose outer planes of metal are 18.2 Å apart. The electrode is 5 atomic planes of bcc W(110). It has r²SCAN's lattice. The oxide has its exact formula, with no further oxygen for the electrode. So thin a glass lies partly in layers along the electrodes. The learned potential PET-MAD melted the oxide and cooled it over 19 ps to its bulk's density, with springs that kept the electrode whole and the layers from mixing. r²SCAN took the lowest of 3 such stacks, tried 42 local disturbances on it (none of the last round lowered it by over 0.06 eV), and relaxed its atoms and period. It is one model, and a real interface has many structures. A barrier comes from a straight line through the oxide's inner potentials, extended towards the metal, though in a glass they can bend. ", "method": "Plane-wave PAW DFT, with waves that fade out about a cutoff of 510 eV and end at 561, a shifted 2×2×1 k-mesh and 0.2 eV of Gaussian smearing, extrapolated to none. The meta-GGA r²SCAN relaxed all the atoms. The screened hybrid HSE06, the meta-GGA LAK and the GGA PBEsol are single points on its structures. Each functional's last run had a search for lower electronic states, and a free spin unless a note says otherwise. A hybrid gives the oxide the widest gap of these, and is the least suited to the metal. The learned potential PET-MAD relaxed 27 starts at this site. r²SCAN relaxed 3 of the resulting forms. Before r²SCAN's lowest form was chosen, another learned potential relaxed 64 distortions of the best so far, and r²SCAN relaxed 1 of the new forms that it gave. The lattice is the clean stack's. Every formation energy includes r²SCAN's step to a 4×4×1 mesh, which is −0.04 eV. The oxide's band edges are its bulk's in the same functional, lined up by the potential at its inner atoms. A glass's lie in the tails of its bands. The cell is neutral, so any charge on the defect comes from the electrodes, whose Fermi level sets it. Every value is for this cell's 8.8 × 10¹³ defects per cm², with no correction to a lone defect. Inside the oxide that density favours smaller charges, lowers a positive defect's levels and raises a negative one's. No value has vibrations or temperature.", "known_errors": "Against 10 measured barriers for electrons, in stacks with stoichiometric interfaces, HSE06 was 1.34 eV off on average (42% of their size), mostly too low. That failed our check, as it did no better between like cases than predicting no change. Against 8 measured barriers for electrons, in stacks with oxidised interfaces, HSE06 was 0.80 eV off on average (25% of their size), mostly too low. That failed our check, as it did no better between like cases than predicting no change. A defect's shift of the barrier had the measured sign in 9 of 9 cases in HSE06, as a median over sites, though 7 of those medians were under 0.1 eV. No formation energy or size of a shift was checked. Where this model's barriers differ from a real gate's, a defect inside the oxide can take another charge there, and its energy differs by about its charge times that. In r²SCAN, doubling the cell's area (at one k-point) lowered the formation energies of charged defects inside the oxide by 0.07 to 0.21 eV in HfO₂ (four cases, averaging 3.5% of their mean size) and by 0.4 to 0.5 eV in SiO₂ (three, 23%). It moved two in amorphous Al₂O₃ by −0.1 and +0.7 eV, the second of which had rebuilt the small cell's glass, and two at an interface by up to 0.06 eV. A harder search, from other random starts, agreed within 0.02 eV in 22 of 23 sampled cases, and lowered one O vacancy in a glass by 1.4 eV (23%). Both used only PET-MAD. Further starts from another learned potential lowered 5 of 50 cases by over 0.1 eV, by a median of 0.4 eV (19%) and up to 4.8, and the method says whether this case had those. No search annealed, so a lower form can still be missed, above all in a glass.", "notes": ["In HSE06, LAK and r²SCAN the program warned that some Bader basins are unstable, as they can be in a metal, so those atoms' charges are less sure."], "conventions": "A formation energy exchanges atoms with F₂ molecules and O₂ molecules. Edges and peaks count from the Fermi level, and the near atoms' places from the defect, with z rising through the oxide from interface 1 to 2. The barrier runs from the Fermi level to the oxide's conduction edge. The bands' shift fades towards a far electrode because the two are shorted. The barrier's shift follows that of the bands back to the nearer interface, and a positive one raises the electrode's effective work function. A peak is one in the density of Kohn–Sham states on the oxide's atoms near the defect, between −5 and +2.8 eV, and isn't a charge transition level. An orbital of both spins that lay wholly on those atoms would count as two states.", "the_site_in_the_clean_stack_in_r²SCAN": [{"atom": "O99", "bonds_angstrom": ["Al 2.03", "W 2.13", "W 2.21", "W 2.33"], "bader_charge": -1.4}], "formation_energy_eV": {"HSE06": 0.04, "LAK": -0.06, "r²SCAN": 0.03, "PBEsol": 0.31}, "shift_of_that_barrier_eV": {"HSE06": -0.13, "LAK": -0.14, "r²SCAN": -0.13, "PBEsol": -0.12}, "agreement_of_the_functionals": {"formation_energy": "opposite signs, with a spread of 0.37 eV", "shift_of_the_barrier": "the same sign in all, with a spread of 0.02 eV, or 15% of its mean size"}, "relaxed_structure": {"r²SCAN": {"bonds_angstrom": {"F246": {"Al218": 1.88, "W79": 2.26}}, "new_bonds_between_host_atoms_angstrom": {"W72–O118": 2.21}, "broken_bonds_angstrom": {"O160–Al188": 2.72, "O162–Al188": 2.49}, "largest_move_of_a_host_atom_angstrom": {"within 5 Å": 1.05, "beyond": 0.18}, "near_atoms_angstrom": {"F246": [0.0, 0.0, 0.0], "Al218": [0.57, -1.1, 1.41], "W79": [1.15, 0.02, -1.95], "O101": [1.44, 0.42, 1.83], "O118": [-2.24, -0.91, -0.67], "O128": [-1.17, -1.44, 1.82], "O84": [1.9, 1.64], "Al105": [-2.39, -0.41, 1.03], "W72": [-1.61, 0.76, -1.96], "O103": [0.99, -2.53, 0.44], "Al170": [1.79, 1.88, 0.99], "O97": [-2.33, 1.32, 1.33], "W76": [-1.23, -2.09, -2.04], "W80": [1.36, -2.57, -1.82], "O86": [0.71, 3.2, 1.29], "W75": [0.84, 2.86, -2.06], "O231": [1.37, -1.61, 3.05]}}}, "other_minima_without_the_electronic_search": {"r²SCAN": [{"eV_higher": 0.07, "bonded_to": "two Al and one W"}]}, "electrons": {"HSE06": {"those_edges_as_the_layer_of_defects_shifts_them_eV": {"valence": -4.05, "conduction": 1.38}, "peaks_that_it_adds_in_that_gap": "none found", "bader_electrons_gained_by_the_electrode": 0.38, "bader_charges": {"F246": -0.88, "Al218": 2.59, "W79": 0.36}, "their_changes_from_the_clean_stack": {"Al218": 0.01, "W79": -0.12}, "spin_on_the_near_atoms_muB": 0.0, "shift_of_the_oxide's_bands_eV_by_distance_from_that_interface": {"4 Å": -0.1, "7 Å": -0.09, "9 Å": -0.07, "12 Å": -0.05, "14 Å": -0.02}}, "LAK": {"those_edges_as_the_layer_of_defects_shifts_them_eV": {"valence": -3.37, "conduction": 1.11}, "peaks_that_it_adds_in_that_gap": "none found", "bader_electrons_gained_by_the_electrode": 0.37, "bader_charges": {"F246": -0.88, "Al218": 2.61, "W79": 0.34}, "their_changes_from_the_clean_stack": {"Al218": 0.0, "W79": -0.13}, "spin_on_the_near_atoms_muB": 0.0, "shift_of_the_oxide's_bands_eV_by_distance_from_that_interface": {"4 Å": -0.1, "7 Å": -0.09, "9 Å": -0.07, "12 Å": -0.05, "14 Å": -0.02}}, "r²SCAN": {"those_edges_as_the_layer_of_defects_shifts_them_eV": {"valence": -3.32, "conduction": 1.06}, "peaks_that_it_adds_in_that_gap": "none found", "bader_electrons_gained_by_the_electrode": 0.38, "bader_charges": {"F246": -0.88, "Al218": 2.6, "W79": 0.35}, "their_changes_from_the_clean_stack": {"Al218": 0.01, "W79": -0.12}, "spin_on_the_near_atoms_muB": 0.0, "shift_of_the_oxide's_bands_eV_by_distance_from_that_interface": {"4 Å": -0.09, "7 Å": -0.09, "9 Å": -0.07, "12 Å": -0.05, "14 Å": -0.02}}, "PBEsol": {"those_edges_as_the_layer_of_defects_shifts_them_eV": {"valence": -2.95, "conduction": 0.67}, "peaks_that_it_adds_in_that_gap": "none found", "bader_electrons_gained_by_the_electrode": 0.34, "bader_charges": {"F246": -0.85, "Al218": 2.55, "W79": 0.37}, "their_changes_from_the_clean_stack": {"Al218": 0.01, "W79": -0.1}, "spin_on_the_near_atoms_muB": 0.0, "shift_of_the_oxide's_bands_eV_by_distance_from_that_interface": {"4 Å": -0.09, "7 Å": -0.08, "9 Å": -0.06, "12 Å": -0.04, "14 Å": -0.01}}}, "run_times": ["search of the defect's forms with the learned potential PET-MAD (245 atoms): 374 s on 16 vCPUs (AMD EPYC).", "relaxation with r²SCAN, 5 runs (245 atoms): 70 to 436 s each on 16 vCPUs (AMD EPYC, AMD EPYC 9R45, Intel Xeon, Intel Xeon 6975P-C).", "single point with r²SCAN, 4 runs (245 atoms): 233 to 570 s each on 32 vCPUs (AMD EPYC, AMD EPYC 9755, Intel Xeon).", "relaxations with a learned potential, and not DFT (245 atoms): 12 s on one shared H100.", "single point with HSE06 (245 atoms): 130 s on one H200.", "single point with HSE06 (245 atoms): 174 s on one H100.", "single point with LAK, 2 runs (245 atoms): 641 to 2,000 s each on 32 vCPUs (AMD EPYC, AMD EPYC 9755).", "single point with PBEsol (245 atoms): 184 s on 32 vCPUs (AMD EPYC).", "single point with PBEsol (245 atoms): 24 s on one H100."]}